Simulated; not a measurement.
{"formula": "Fe(BC4N4)2·2H2O", "space_group": "I-42d", "property": "refractive index and optical absorption", "method": {"name": "r²SCAN+rVV10 by independent particles, moved to HSE06's gap, without excitons, local fields, phonons or spin–orbit coupling", "program": "dft", "known_error": "We have no test on magnets, and in our tests on 54 other crystals with direct gaps over 1.2 eV, it missed the refractive index measured below the gap by 3% on average."}, "notes": ["The onsets share the error of HSE06's gap. In our tests on 44 magnetic insulators of 3d metals, HSE06 missed the measured gap, mostly an edge of absorption, by 0.7 eV on average, and was usually too wide.", "Coordinates of k are in the reciprocal axes of the conventional cell.", "The remaining notes are on the crystal's structure and ground state.", "Without a U, the gap in r²SCAN+rVV10 of a compound with moments on an open d shell can be several times too narrow.", "r²SCAN+rVV10 can choose the wrong magnetic order, or give one to a crystal that really has none."], "caution": "Some of these results are doubtful; see the notes after them.", "values": {"refractive_index_at_long_wavelengths": 1.6, "electronic_permittivity": 2.55, "refractive_index_at_589_nm": 1.62, "refractive_index_at_589_nm_by_polarisation": {"across c": 1.64, "along c": 1.58}, "birefringence_at_long_wavelengths": 0.047, "birefringence_at_589_nm": 0.056, "abbe_number": 39, "onset_of_direct_absorption_at_1_per_μm_eV": 3.61, "onset_above_band_gap_eV": 0.1, "onset_of_direct_absorption_at_10_per_μm_eV": 4.83, "direct_absorption_at_589_nm_per_μm": 0, "efficiency_of_an_ideal_solar_cell_0.5_μm_thick_by_direct_absorption_percent": 0.5}, "structure": {"cell": {"a": 12.153, "c": 9.114}, "sites": [["Fe", "4a", 0, 0, 0], ["B", "8d", 0.2874, 0.25, 0.125], ["C", "16e", 0.1395, 0.1971, 0.5], ["C", "16e", 0.158, 0.7088, 0.3098], ["O", "8c", 0, 0, 0.2244], ["N", "16e", 0.0895, 0.1557, 0.4081], ["N", "16e", 0.0954, 0.6451, 0.2679], ["H", "16e", 0.0317, 0.0575, 0.2872]], "relaxed_in": "r²SCAN+rVV10", "starting_structure": "a calculated one from the Open Quantum Materials Database"}, "ground_state": {"method": "r²SCAN+rVV10", "program": "dft", "energy_above_hull_meV_per_atom": 470, "magnetic_order": "ferromagnetic", "kind_of_order_is_decided_in_this_method": false}, "notes_on_the_results": {"notes": ["Every transition is moved up by 2.30 eV, which makes the least direct gap 3.58 eV, as in HSE06. The band gap in HSE06 is 3.51 eV, and without phonons nothing is absorbed between the two.", "The transition across r²SCAN+rVV10's least direct gap, at a point near k = (0, 0, 0.35), is forbidden or nearly so: its Kane energy 2|p|²/m is under 0.01 eV. No transition at that point up to 3.0 eV higher has a mean Kane energy of 1 eV.", "Some polarisation reaches 1 per μm at 3.59 eV, but from 3.77 to 4.68 eV none does, and only at 4.69 eV do they all. By axis, it is first reached at 3.59 eV across c and 4.69 eV along c. In between, the strongest absorption falls back to 0.00 per μm, at 3.97 eV.", "Up to 11 eV, the mean ε₂, smoothed by 0.1 eV, has 5 peaks, of which the lowest in energy and the most prominent are 1.1 at 5.1 eV, 0.44 at 6.6 eV, 0.94 at 7.3 eV and 7.3 at 10.0 eV.", "The shift exceeds the gap that it corrects, so the strength of the absorption near the edge is uncertain. Where that absorption is strong, the index is uncertain too, even at long wavelengths. In a magnet one shift for all transitions is crude, and those within an ion's own shell, which colour many such crystals, are missing.", "A weaker band lies below the main absorption, and the onset at 1 per μm may be either's.", "The remaining notes are on the crystal's structure and ground state.", "The magnetic order is undecided, since the lowest states are too close to rank with confidence."]}, "run_times": {"this_property": ["HSE06 single point with band energies (50 atoms, 3×3×3 k-mesh, bands at 6 k-points, spin-polarised): 90 s on 32 vCPUs (AMD EPYC).", "r²SCAN+rVV10 single point with independent-particle optics (50 atoms, 4×4×4 k-mesh, 269 bands, k·p interpolation between the k-points, spin-polarised): 1.7 min on 16 vCPUs (AMD EPYC).", "r²SCAN+rVV10 single point with independent-particle optics (50 atoms, 4×4×4 k-mesh, 1 k-point for the optics, 73 empty bands, spin-polarised): 1.7 min on 16 vCPUs (AMD EPYC).", "Together these used 1.7 vCPU-hours."]}}